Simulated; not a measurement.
{"formula": "SrBi(CO3)2", "space_group": "C2/c", "property": "electric field gradients and quadrupole couplings", "method": {"name": "r²SCAN", "program": "dft", "known_error": "In our tests on 74 crystals, 83 quadrupole couplings of various elements lay typically 10% from the measured ones, and within 25% four times in five, though small ones can be far off."}, "notes": ["The gradients are for atoms at rest. Vzz is the tensor's principal value of largest size. A coupling is the size of eQVzz/h, for the isotope's tabulated quadrupole moment Q (Stone, IAEA, INDC(NDS)-0833, 2021, and for Bi arXiv:2503.19488). A site's number counts its element's sites in the structure's order. The gradients are calculated with harder PAW data than usual, which can change the gradients at elements other than Bi by about a tenth.", "Spin–orbit coupling is left out, which can move the gradients at and beside Bi. In our tests it moved some heavy elements' by next to nothing, and Bi's in Bi₂Se₃ by over half."], "caution": "Some of these results are doubtful; see the notes after them.", "structure": {"cell": {"a": 9.516, "b": 8.844, "c": 6.722, "beta": 107.8}, "sites": [["Sr", "4e", 0, 0.0764, 0.25], ["Bi", "4e", 0, 0.5336, 0.25], ["C", "8f", 0.2247, 0.1264, 0.6613], ["O", "8f", 0.1028, 0.1926, 0.6406], ["O", "8f", 0.1477, 0.3138, 0.2567], ["O", "8f", 0.221, -0.0127, 0.5952]], "relaxed_in": "r²SCAN", "starting_structure": "a calculated one from the Alexandria database"}, "values": {"sites": {"Sr": {"Vzz_1e21_V_per_m2": 4.18, "asymmetry": 0.59, "isotope": "87Sr", "quadrupole_coupling_size_MHz": 30.8, "highest_NQR_line_MHz": 4.99}, "Bi": {"Vzz_1e21_V_per_m2": -144, "asymmetry": 0.05, "Vzz_axis": "along c", "isotope": "209Bi", "quadrupole_coupling_size_MHz": 1466, "highest_NQR_line_MHz": 244}, "C": {"Vzz_1e21_V_per_m2": 3.81, "asymmetry": 0.21}, "O1": {"Vzz_1e21_V_per_m2": 11.0, "asymmetry": 0.95, "isotope": "17O", "quadrupole_coupling_size_MHz": 6.83, "highest_NQR_line_MHz": 1.82}, "O2": {"Vzz_1e21_V_per_m2": 11.0, "asymmetry": 0.43, "isotope": "17O", "quadrupole_coupling_size_MHz": 6.8, "highest_NQR_line_MHz": 1.97}, "O3": {"Vzz_1e21_V_per_m2": 10.4, "asymmetry": 0.65, "isotope": "17O", "quadrupole_coupling_size_MHz": 6.44, "highest_NQR_line_MHz": 1.81}}}, "ground_state": {"method": "r²SCAN", "program": "dft", "energy_above_hull_meV_per_atom": 87, "magnetic_order": "none"}, "notes_on_the_results": {"notes": ["By Löwdin's projections, Bi's p orbital along the axis of Vzz holds 1.04 electrons, and the two across it 0.45 each on average. These counts move charge from anions to cations, so they compare only between sites with like neighbours, and to about 0.03 electron. In our tests such counts followed large changes of a gradient, but not always those of about 10%.", "At Sr, C, O1, O2 and O3, a coarser mesh of k-points may change the gradient by up to a quarter, or by 0.04 × 10²¹ V/m² where it is small.", "Where the asymmetry is near 1, Vzz's sign and axis say little.", "The remaining notes are on the crystal's structure and ground state.", "The ground state's bands, in r²SCAN, touch or overlap only slightly, and that functional can close a real gap."]}, "run_times": {"this_property": ["r²SCAN single point with electric field gradients, 2 runs (20 atoms, 800 eV cutoff): 43 s (360 k-points) and 67 s (700 k-points) on 16 vCPUs (AMD EPYC).", "r²SCAN single point (20 atoms, 360 k-points): 22 s on 16 vCPUs (AMD EPYC).", "Together these used 35 vCPU-minutes."]}}